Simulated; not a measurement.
{"formula": "Hf6FeGa2", "space_group": "P-62m", "property": "orbital make-up of the electronic states", "method": {"name": "r²SCAN, with Löwdin's projections of the states", "program": "our DFT code", "known_error": "In our tests on 61 crystals, our DFT code and VASP agreed within 0.05 eV on a centre and 1 point on a share nine times in ten, but another choice of orbitals often changes a share by 10 to 60% of itself, and typically moves a centre by 0.1 eV, or by 0.3 for an early metal's d and 0.7 for a metal's p."}, "notes": ["Our DFT code projects the states on free atoms' orbitals, made orthogonal by Löwdin's method, and our own script averages over energy, so counts and shares are approximate.", "A shell's centre is the mean energy of the middle 80% of its filled states, over all its element's atoms, and its marks are the means around their 10% and 90% points. Its count includes its share of the bonds, so a formally empty shell has one too.", "Energies are from the Fermi level, and states are counted down to −12 eV, or −17 for Hf 5d, Ga 4s and Ga 4p. A shell may have gaps between its marks, so its centre is a mean and needn't be a level. Weight in a distant band can pull a mark far out, and the centre too.", "Densities of states are of both spins, and are converged to about 5%, except beside narrow peaks and in dips. Those at the Fermi level are averaged over about 0.1 eV, so beside a steep edge they take in its tail.", "The rest of the states lies in shells that aren't named, such as most elements' outer s, or in no orbital, as between the atoms. Most metals' empty p shells aren't projected on, so their neighbours' counts and shares take in part of that weight.", "These states are calculated without spin–orbit coupling, which would split Hf 5d.", "The remaining notes are on the crystal's structure and ground state.", "r²SCAN puts the magnetic metals Cr, Fe and Co too low in energy beside many of their compounds, so one that has been made can seem unstable, most of all where that element is among its competing phases.", "r²SCAN can give a metal moments that are too large, or that the real one lacks, and can choose the wrong order."], "caution": "The crystal's structure or ground state is in some doubt; see the notes after the results.", "values": {"filled_shells": {"Hf 5d": {"electrons_per_atom": 3.0, "centre_eV": -1.67, "lower_mark_eV": -4.3, "upper_mark_eV": -0.3}, "Fe 3d": {"electrons_per_atom": 6.9, "centre_eV": -2.0, "lower_mark_eV": -3.1, "upper_mark_eV": -0.8}, "Ga 4s": {"electrons_per_atom": 1.1, "centre_eV": -6.54, "lower_mark_eV": -8.2, "upper_mark_eV": -2.9}, "Ga 4p": {"electrons_per_atom": 2.5, "centre_eV": -2.32, "lower_mark_eV": -5.2, "upper_mark_eV": -0.6}}, "states_at_the_fermi_level_per_eV_per_atom": 1.0, "mean_states_per_eV_per_atom_in_ranges_from_the_fermi_level": {"−1.5 to 0 eV": 1.1, "−0.3 to 0 eV": 1.09, "0 to 0.3 eV": 0.81, "0 to 1.5 eV": 0.64}, "shares_at_the_fermi_level_percent": {"Hf 5d": 72, "Fe 3d": 10, "Ga 4p": 6, "the rest": 12}, "states_at_the_fermi_level_per_eV_per_atom_of_its_element": {"Hf 5d": 1.09, "Fe 3d": 0.86, "Ga 4s": 0.019, "Ga 4p": 0.28}}, "structure": {"cell": {"a": 7.726, "c": 3.338}, "sites": [["Hf", "3f", 0.3972, 0, 0], ["Hf", "3g", 0.749, 0, 0.5], ["Fe", "1a", 0, 0, 0], ["Ga", "2d", "1/3", "2/3", 0.5]], "relaxed_in": "r²SCAN", "starting_structure": "a calculated one from the Materials Project"}, "ground_state": {"method": "r²SCAN", "program": "our DFT code", "energy_above_hull_meV_per_atom": 33, "magnetic_order": "antiferromagnetic"}, "notes_on_the_results": {"notes": ["Within 1.5 eV of the Fermi level the density of states, per eV and atom and averaged over about 0.1 eV, is highest (1.52) at −1.15 eV. It stays above half of that from −1.63 to +0.23 eV, which reaches beyond those 1.5 eV. Within 1.5 eV of the Fermi level it is lowest (0.51) at +0.70 eV.", "The remaining notes are on the crystal's structure and ground state.", "In its magnetic order, a distortion shifts atoms by up to 0.02 Å, which is averaged out in the structure that is given."]}, "run_times": {"this_property": ["Our DFT code, r²SCAN single point with density of states (18 atoms, 165 k-points, 900-point k-mesh for the density of states, spin-polarised): 4.7 min on 16 vCPUs (AMD EPYC)."]}}